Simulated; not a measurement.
{"formula": "CuAu8Sn2", "space_group": "Immm", "property": "relaxed structure and formation energy", "method": {"name": "r²SCAN", "program": "dft", "known_error": "On alloys and other crystals with few anions or none in our tests, it missed measured formation enthalpies by 0.05 eV per atom and volumes by 1.5% on average. Its competing phases and elements may have used any of our builds. Put on one zero, their energies agreed within 0.13 meV per atom in nine of ten, but about one magnetic run in fifty ended in another state."}, "notes": ["The values with spin–orbit coupling rest on a further run, with no atom moved. All the others leave it out.", "The hull is built from a list of measured and predicted phases of these elements, in the same method. Most of those were relaxed by a learned potential and then loosely by DFT, which in a few left the potential's cell as it was.", "In our tests the cohesive energies of 22 transition metals missed by 0.4 eV per atom on average, and a compound carries its elements' errors in proportion.", "The states at the Fermi level are averaged over about 0.1 eV.", "A label such as Au1 counts that element's sites, in the structure's order.", "The formation energy is relative to fcc Cu, fcc Au and grey Sn.", "Our list of phases has no other structure of this formula, so none was compared.", "r²SCAN puts grey tin, the reference for Sn, about 0.1 eV per atom too far below white tin, the metal (against the real difference in Mehl et al., arXiv:2010.07168). So a metal's formation energy can be about 0.1 eV too high for each Sn atom, as our fit to measured intermetallics also finds, with a wide scatter. That changes its energy above the hull only where elemental Sn is a competing phase."], "values": {"formation_energy_eV_per_atom": -0.019, "energy_above_hull_meV_per_atom": 41, "cohesive_energy_eV_per_atom": 3.45, "band_gap_eV": 0.0, "states_at_fermi_level_per_eV_per_atom": 0.3, "unenhanced_sommerfeld_coefficient_mJ_per_K2_per_mol_of_atoms": 0.72, "density_g_per_cm3": 14.96, "volume_Å3_per_atom": 18.94, "magnetic_order": "none", "formation_energy_with_spin_orbit_eV_per_atom": -0.018, "band_gap_with_spin_orbit_eV": 0.0, "states_at_fermi_level_with_spin_orbit_per_eV_per_atom": 0.31, "dimensions_of_bonding": 3, "is_polar": false, "nearest_neighbours_Å": {"Cu–Au": 2.64, "Au–Au": 2.85, "Au–Sn": 2.89}, "neighbours": {"Cu": "12 Au (4 at 2.64, 4 at 2.68 and 4 at 3.25 Å) [distorted cuboctahedron]", "Au1": "2 Cu at 2.68 Å, 6 Au (4 at 2.85 and 2 at 2.94 Å) and 2 Sn at 2.89 Å", "Au2": "8 Au (2 at 2.86, 4 at 2.87 and 2 at 2.94 Å), 2 Sn at 2.98 Å and 2 Cu at 3.25 Å [distorted cuboctahedron]", "Au3": "1 Cu at 2.64 Å, 7 Au (5 at 2.85 to 2.87 and 2 at 3.39 Å) and 3 Sn (2 at 2.90 and 1 at 3.23 Å)", "Sn": "10 Au at 2.89 to 3.23 Å"}, "shortest_distances_of_other_pairs_Å": {"Sn–Sn": 3.75}, "lowest_mixture_of_other_formulas": [{"formula": "AuSn", "space_group": "P6_3/mmc", "share_of_atoms": 0.364, "formation_energy_eV_per_atom": -0.13, "structure_is_from": "the Materials Project"}, {"formula": "Au", "share_of_atoms": 0.364}, {"formula": "CuAu2", "space_group": "I4/mmm", "share_of_atoms": 0.273, "formation_energy_eV_per_atom": -0.046, "structure_is_from": "Alexandria"}], "energy_above_that_mixture_meV_per_atom": 41}, "structure": {"cell": {"a": 4.253, "b": 7.639, "c": 12.829}, "sites": [["Cu", "2a", 0, 0, 0], ["Au", "4h", 0, 0.2875, 0.5], ["Au", "4j", 0.5, 0, 0.1915], ["Au", "8l", 0, 0.2421, 0.1473], ["Sn", "4i", 0, 0, 0.3538]], "relaxed_in": "r²SCAN", "before_relaxation": {"source": "a calculated one from the Alexandria database", "space_group": "Immm", "cell": {"a": 4.318, "b": 7.732, "c": 13}, "sites": [["Cu", "2a", 0, 0, 0], ["Au", "4h", 0, 0.2889, 0.5], ["Au", "4j", 0.5, 0, 0.1914], ["Au", "8l", 0, 0.2412, 0.1483], ["Sn", "4i", 0, 0, 0.3533]]}}, "notes_on_the_results": {"notes": ["DFT reaches this structure both by itself and after a learned potential has taken the relaxation's first steps. No distortion of lower symmetry was looked for, except any that an order of spins or orbitals brings, so the crystal may be unstable against one.", "No lower state came from starting with parallel spins."]}, "run_times": {"relaxation_and_ground_state": ["The learned potential PET-MAD, first guess at the structure, which DFT may not use (11 atoms): 20 s on 4 vCPUs (AMD EPYC).", "r²SCAN single point, 5 runs (11 atoms): from 11 s (144 k-points, light settings) to 20 s (144 k-points, spin-polarised, light settings) on 4 vCPUs (AMD EPYC), summing to 74 s.", "r²SCAN single point (11 atoms, 480 k-points): 12 s on 16 vCPUs (AMD EPYC).", "r²SCAN relaxation, 3 runs (11 atoms): from 10 s (192 k-points, 5 steps) to 16 s (189 k-points, 10 steps) on 16 vCPUs (AMD EPYC), summing to 40 s.", "r²SCAN relaxation (11 atoms, 64 k-points, 4 steps): 13 s on 4 vCPUs (AMD EPYC).", "r²SCAN single point with band energies (11 atoms, 225 k-points, bands at 193 k-points): 17 s on 16 vCPUs (AMD EPYC).", "r²SCAN single point with density of states (11 atoms, 135 k-points, 1,080-point k-mesh for the density of states): 13 s on 16 vCPUs (AMD EPYC).", "r²SCAN+SOC single point with density of states (11 atoms, 135 k-points, 1,080-point k-mesh for the density of states): 44 s on 16 vCPUs (AMD EPYC).", "Together these used 41 vCPU-minutes."]}}